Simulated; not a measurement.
{"formula": "Mg6ZnIn", "space_group": "P4/mmm", "property": "optical response and colour of a metal", "method": {"name": "r²SCAN", "program": "dft", "known_error": "In our tests on 21 metals, its reflectance near 633 nm missed the measured one by 4 percentage points in the median, but by 19 to 28 in copper, TiN and AuAl₂, and in an earlier test by 38 in VN."}, "notes": ["The spectrum is that of independent particles, without local fields or spin–orbit coupling. The free electrons' damping isn't calculated, but taken as 0.1 eV. The transitions between bands are smeared by 0.1 eV, and their lifetimes, which would smooth peaks and dips, are left out.", "A reflectance is a flat surface's at normal incidence, and the colour is that of its mirror reflection in daylight. They and ε are means over polarisations. The film is free-standing and has that mean ε, and the sunlight is AM1.5G. The sphere is far smaller than the wavelength, and a value for a range is a mean over photon energy. The dip is the lowest clear local minimum from 390 to 750 nm, and its place is only rough.", "The lowest plasmon is taken as the first energy at which ε₁ rises through zero with an ε₂ under 2, or under 5 if that zero is sharp. The strongest peak of energy loss can lie far higher. Over 8 eV ε₁ often grazes zero, so the plasmon can be many eV wide, and another zero could have counted. Its energy hasn't been tested against measurement."], "values": {"unscreened_plasma_energy_of_free_electrons_eV": 7.86, "polarisation_of_plasmon_and_onset": "none, as they are those of the mean ε", "lowest_plasmon_eV": 11.35, "interband_onset_eV": null, "reflectance_percent": {"450 nm": 84, "550 nm": 83, "633 nm": 88, "650 nm": 89}, "permittivity_at_633_nm": {"ε1": -30, "ε2": 12}, "dip_in_reflectance": {"wavelength_nm": 520, "reflectance_percent": 82}, "interband_ε2": {"0.5 eV": 121, "0.75 eV": 41, "1 eV": 50, "1.25 eV": 56, "1.5 eV": 27, "2 eV": 10, "3 eV": 5.2, "5 eV": 0.92}, "plasmonic_quality_−ε1/ε2_at_633_nm": 2.6, "colour_CIELAB": {"L*": 94, "a*": 3, "b*": 0, "C*": 3}, "sunlight_absorbed_by_an_opaque_piece_percent": 14, "daylight_through_a_10_nm_film_percent": 22, "width_of_hyperbolic_range_eV": 0.0, "absorption_of_a_small_sphere_in_water_um2_per_um3": {"400 to 700 nm": 6.9, "700 to 1350 nm": 1.4}, "mean_interband_ε2_from_800_to_2500_nm": 52}, "structure": {"cell": {"a": 4.383, "c": 8.746}, "sites": [["Mg", "1a", 0, 0, 0], ["Mg", "1b", 0, 0, 0.5], ["Mg", "4i", 0, 0.5, 0.2393], ["Zn", "1c", 0.5, 0.5, 0], ["In", "1d", 0.5, 0.5, 0.5]], "relaxed_in": "r²SCAN", "starting_structure": "a calculated one from the Alexandria database"}, "ground_state": {"method": "r²SCAN", "program": "dft", "energy_above_hull_meV_per_atom": 34, "magnetic_order": "none"}, "notes_on_the_results": {"notes": ["The free electrons' plasma energy is 7.86 eV (7.9 across c and 7.8 along c). With the transitions between bands, the lowest plasmon lies at 11.35 eV, where the mean ε₁ rises through zero and ε₂, with the free electrons' part, is 0.13.", "Up to 8 eV, the mean ε₂ of the transitions between bands has a local peak of 63 at 1.2 eV. It is already over 1 at 0.3 eV, the lowest energy that is looked at, so no onset is given. A clear window, in which it stays under 1 just above the plasmon, is looked for only where the plasmon lies under 5 eV.", "The absorption of a small sphere of it in water has no strong, clear peak between 0.5 and 5 eV, but rises to 188 μm² per μm³ by 5 eV. The sphere's plasmon needs ε₁ near −3.5 and a small ε₂."]}, "run_times": {"this_property": ["r²SCAN single point with independent-particle optics (8 atoms, 384 k-points, 192-point k-mesh for the optics, 95 bands, k·p interpolation between the k-points): 60 s on 4 vCPUs (Intel Xeon)."]}}